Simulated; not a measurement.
{"formula": "FeNiPt2", "space_group": "P4/mmm", "property": "orbital make-up of the electronic states", "method": {"name": "r²SCAN, with Löwdin's projections of the states", "program": "our DFT code", "known_error": "In our tests on 61 crystals, our DFT code and VASP agreed within 0.05 eV on a centre and 1 point on a share nine times in ten, but another choice of orbitals often changes a share by 10 to 60% of itself, and typically moves a centre by 0.1 eV, or by 0.3 for an early metal's d and 0.7 for a metal's p."}, "notes": ["Our DFT code projects the states on free atoms' orbitals, made orthogonal by Löwdin's method, and our own script averages over energy, so counts and shares are approximate.", "A shell's centre is the mean energy of the middle 80% of its filled states, over all its element's atoms, and its marks are the means around their 10% and 90% points. Its count includes its share of the bonds, so a formally empty shell has one too.", "Energies are from the Fermi level, and states are counted down to −12 eV. A shell may have gaps between its marks, so its centre is a mean and needn't be a level. Weight in a distant band can pull a mark far out, and the centre too.", "Densities of states are of both spins, and are converged to about 5%, except beside narrow peaks and in dips. Those at the Fermi level are averaged over about 0.1 eV, so beside a steep edge they take in its tail.", "The rest of the states lies in shells that aren't named, such as most elements' outer s, or in no orbital, as between the atoms. Most metals' empty p shells aren't projected on, so their neighbours' counts and shares take in part of that weight.", "These states are calculated without spin–orbit coupling, which would split Pt 5d.", "The remaining notes are on the crystal's structure and ground state.", "A crystal with this formula and space group has been made, but this one began from another, predicted structure, and needn't have the same arrangement of atoms.", "r²SCAN puts the magnetic metals Cr, Fe and Co too low in energy beside many of their compounds, so one that has been made can seem unstable, most of all where that element is among its competing phases.", "r²SCAN can give a metal moments that are too large, or that the real one lacks, and can choose the wrong order."], "caution": "The crystal's structure or ground state is in some doubt; see the notes after the results.", "structure": {"cell": {"a": 2.715, "c": 7.335}, "sites": [["Fe", "1a", 0, 0, 0], ["Ni", "1b", 0, 0, 0.5], ["Pt", "2h", 0.5, 0.5, 0.2532]], "relaxed_in": "r²SCAN", "starting_structure": "a calculated one from the Alexandria database"}, "values": {"filled_shells": {"Fe 3d": {"electrons_per_atom": 6.5, "centre_eV": -3.37, "lower_mark_eV": -5.7, "upper_mark_eV": -0.8}, "Ni 3d": {"electrons_per_atom": 8.7, "centre_eV": -1.96, "lower_mark_eV": -4.3, "upper_mark_eV": -0.5}, "Pt 5d": {"electrons_per_atom": 9.0, "centre_eV": -3.75, "lower_mark_eV": -6.1, "upper_mark_eV": -1.2}}, "states_at_the_fermi_level_per_eV_per_atom": 0.98, "mean_states_per_eV_per_atom_in_ranges_from_the_fermi_level": {"−1.5 to 0 eV": 1.3, "−0.3 to 0 eV": 0.9, "0 to 0.3 eV": 0.88, "0 to 1.5 eV": 0.71}, "shares_at_the_fermi_level_percent": {"Ni 3d": 48, "Pt 5d": 25, "Fe 3d": 17, "the rest": 10}, "states_at_the_fermi_level_per_eV_per_atom_of_its_element": {"Fe 3d": 0.66, "Ni 3d": 1.89, "Pt 5d": 0.48}}, "ground_state": {"method": "r²SCAN", "program": "our DFT code", "energy_above_hull_meV_per_atom": 71, "magnetic_order": "ferromagnetic"}, "notes_on_the_results": {"notes": ["Within 1.5 eV of the Fermi level the density of states, per eV and atom and averaged over about 0.1 eV, is highest (1.73) at −1.45 eV. Within 1.5 eV of the Fermi level it is lowest (0.53) at +0.85 eV.", "The remaining notes are on the crystal's structure and ground state.", "The crystal lies 71 meV per atom above another structure of this formula, one from the Materials Project in space group P4/mmm too but with its atoms arranged differently."]}, "run_times": {"this_property": ["Our DFT code, r²SCAN single point with density of states (4 atoms, 845 k-points, 5,184-point k-mesh for the density of states, spin-polarised): 87 s on 4 vCPUs (Intel Xeon)."]}}